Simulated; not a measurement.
{"formula": "CoCO3", "space_group": "R-3c", "property": "relaxed structure and ground state", "method": {"name": "PBE", "program": "VASP 6.6.1", "in_general": "The crystal is relaxed with density functional theory in VASP, a plane-wave PAW code, using PBE, a GGA functional, with spin. DFT starts from a learned potential's guess (PET-MAD or PET-OMat) where that lies near the starting structure, and from the starting structure too where the guess goes far. A few collinear magnetic orders are tried wherever a moment survives, and the relaxation keeps the starting symmetry unless such an order lowers it. All this is at 0 K, for perfectly ordered crystals, without zero-point energy, spin–orbit coupling, a Hubbard U or long-range dispersion forces. VASP gives the energies, forces and stresses, and our own optimiser moves the atoms and the cell, with the stress corrected for the finite cutoff."}, "values": {"volume_Å3_per_atom": 9.55, "density_g_per_cm3": 4.14, "formation_energy_eV_per_atom": -1.088, "band_gap_eV": 0.52, "least_direct_gap_eV": 0.66, "magnetic_order": "antiferromagnetic", "net_spin_moment_μB_per_formula_unit": 0.0, "largest_atomic_spin_moment_μB": 2.49}, "structure": {"cell": {"a": 4.69, "c": 15.042}, "sites": [["Co", "6b", 0, 0, 0], ["C", "6a", 0, 0, 0.25], ["O", "18e", 0.2764, 0, 0.25]], "relaxed_in": "PBE", "starting_structure": "a measured one from the Crystallography Open Database", "before_relaxation": {"space_group": "R-3c", "cell": {"a": 4.662, "c": 14.963}, "sites": [["Co", "6b", 0, 0, 0], ["C", "6a", 0, 0, 0.25], ["O", "18e", 0.2766, 0, 0.25]]}}, "measured": ["Measured at an unlisted temperature: a = 4.662 Å and c = 14.963 Å (Pertlik, Acta Crystallographica C, 1986; COD 9007713). The relaxed volume is 1.7% larger. In the measured cell, the relaxed fractional coordinates put every atom within 0.01 Å of its measured place."], "notes_on_the_results": {"notes": ["Relaxed CoCO₃: space group R-3c, 10 atoms in the primitive cell, 9.55 Å³ per atom, 4.14 g/cm³", "Neighbours: Co has 6 O at 2.12 Å [CoO₆ octahedron]. C has 3 O at 1.30 Å. O has 1 C at 1.30 Å and 2 Co at 2.12 Å. The shortest Co–Co distance is 3.69 Å.", "Formation energy: −1.088 eV per atom, from ferromagnetic hcp Co (space group P6_3/mmc), graphite (space group P6_3/mmc) and O₂ molecules.", "Magnetism: antiferromagnetic, with no net moment. Spins are opposed in all of the Co–Co pairs at 3.69 Å and in none at 4.69 Å. The spins form alternating (001) layers, 2.5 Å apart. The moments within atomic spheres, whose radii are about 0.4 of each atom's shortest bond and so grow with it, are Co ±2.49 μB.", "This is the lowest state found from seven collinear starts. On the structure relaxed from parallel spins, rougher runs with fewer k-points give the states these energies in meV per Co, by the share of Co–Co pairs that are opposed: this order (all at 3.69 Å and none at 4.69 Å), −22; 1/3 at 3.69 Å and 2/3 at 4.69 Å, −14.9; 2/3 at 3.69 Å and 2/3 at 4.69 Å, −14.4; half at 3.69 Å and 2/3 at 4.69 Å, −13.2; parallel, 0. With the full k-points, and relaxed only where that promised a gain, this state lies 22 meV per Co below parallel spins. Relaxing this order promised next to no gain, so its structure is the one to which the parallel start relaxed. The list leaves out further states, from −10.9 up.", "Band gap (PBE): 0.52 eV, indirect, from the zone-boundary point k = (0, 0.5, 1) to the zone-boundary point k = (0, 0, 1.5). The least direct gap is 0.66 eV, at the zone-boundary point k = (0, 0, 1.5). Here k is in the reciprocal axes of the conventional cell."]}, "run_times": {"this_calculation": ["VASP, PBE single point, 8 runs (10 atoms): from 25 s (108 k-points, spin-polarised, light settings) to 95 s (128 k-points, spin-polarised, light settings) on 16 vCPUs (AMD EPYC), summing to 6.0 min.", "VASP, PBE single point, 4 runs (20 atoms, spin-polarised, light settings): from 40 s (50 k-points) to 93 s (54 k-points) on 32 vCPUs, summing to 4.3 min.", "The learned potential PET-OMat, finite-difference Hessian to precondition DFT's relaxation (10 atoms): 7 s on 4 vCPUs (AMD EPYC).", "VASP, PBE relaxation (10 atoms, 100 k-points, spin-polarised, 3 steps): 2.2 min on 16 vCPUs (AMD EPYC).", "VASP, PBE single point with band energies (10 atoms, 200 k-points, bands at 321 k-points, spin-polarised): 3.5 min on 16 vCPUs (Intel Xeon).", "Together these used 5.4 vCPU-hours."]}}